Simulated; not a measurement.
{"subject": "Diffusion of one Cu adatom on one layer of pseudomorphic Au on Ru(0001)", "series": ["Adatoms on one layer of pseudomorphic Au on Ru(0001), in which the adatom changes", "Cu adatoms on Ru(0001), with a pseudomorphic cap beneath them, in which the cap changes"], "substrate": "The cell has Au₁₆Ru₄₈ and one adatom, in 10.79 × 10.79 Å at 60°, and is 21.9 Å high. It was cut from the hcp crystal (a = 2.697 Å in r²SCAN+rVV10, and r²SCAN+rVV10's c/a of 1.577), with close-packed rows along x, and its lowest 32 atoms are held. The added element's arrangement is a chosen model, begun on the sites that continue the metal's own stacking, and wasn't compared with others, such as mixed, clustered or misfitted ones. The clean slab was relaxed in each semilocal method, also from one random shake, which found nothing lower by over 0.02 eV. No other reconstruction was tried, whatever the real face does.", "method": {"r²SCAN+rVV10": "Plane-wave PAW in the DFT code, with a cutoff of 450 eV (the middle of a smooth one), 3 × 3 k-points centred on Γ, Gaussian smearing of 0.15 eV extrapolated to zero, and a dipole correction. Sites and saddles were run without spin, unless a test of each found a lower magnetic state. Each site and saddle is converged to 0.03 eV/Å on DFT's own forces, and each saddle's DFT curvature along its path is negative or nearly zero, unless a doubt says otherwise. Forces had an SCF tolerance of 1e-6 eV an atom, which is looser than the default. Each energy had the default, and the program's search for lower electronic states.", "PBEsol": "Converged in the same way at its own lattice constant (-0.2%), with a cutoff of 420 eV. Its points began at r²SCAN+rVV10's, and it had no search of its own for other sites or paths.", "RPBE": "Converged in the same way at its own lattice constant (+1.4%), with a cutoff of 420 eV. Its points began at r²SCAN+rVV10's, and it had no search of its own for other sites or paths.", "search": "The learned potential PET-MAD-S v1.6.0, corrected to this case's 21 r²SCAN+rVV10 points, proposed the structures. From 6 unlike places it found 2 sites and traced 1 path between sites, and 4 exchanges with one surface atom, of which DFT followed the lowest if it came within about 0.6 eV of the hops. Every energy here is DFT's, but which sites a saddle joins, and the stability of each point in other directions, rest on that corrected potential. An exchange that DFT didn't follow can still end far below the adatom's lowest site.", "left_out": "The energies have no zero-point or thermal part, and no spin–orbit coupling. The cell is neutral, and the surface has no defects but those named."}, "known_errors": ["No measurement on a strained, capped, alloyed or partly covered metal was compared. Against 87 measured barriers on flat faces, mostly of metals, r²SCAN+rVV10's median error is 26% (0.08 eV), more often too high than too low, which misses our mark of 20%. Between cases that share an adatom or a substrate and differ by over 0.1 eV, it has the right order in 169 of 186 pairs, with a mean error of 47% of the mean difference. The measurements have errors too, and those of different laboratories sometimes differ severalfold. On the 67 that all three have, the median errors are 25% in r²SCAN+rVV10, 26% in PBEsol and 19% in RPBE.", "Against 26 measured adsorption energies of metal atoms, nearly all on metals, r²SCAN+rVV10's median error is 26% (0.53 eV; always guessing the measured median gives 15%), and it binds too strongly in 21. That misses our mark of 10%.", "A harder search from other starts, begun on another potential, was made for 24 random cases of this sort. It changed none of 31 barriers by over 0.03 eV, and 2 more had a value in only one of the searches. Rearranged structures are only met by chance, and it met one over 0.1 eV below the usual search's lowest in 1 of those cases. In one its lowest site was 1.6 eV (20%) higher.", "In 15 random cases on flat metals, two more layers with a finer k-mesh and more vacuum changed barriers by a mean of 0.01 eV (2% of their mean size) and at most 0.03 eV, and adsorption energies by a mean of 0.04 eV (1% or less of their mean size) and at most 0.14 eV. In 1 case the larger cell gave no barrier. In one more the two cells' lowest sites were unlike structures, 2.8 eV apart.", "In 11 random cases on flat metals, a wider cell changed barriers by a mean of 0.01 eV (3% of their mean size) and at most 0.07 eV, and adsorption energies by a mean of 0.04 eV (1% of their mean size) and at most 0.11 eV. In one more the two cells' lowest sites were unlike structures, 1.1 eV apart."], "meanings": "An adsorption energy is from the clean slab and the free atom, and is negative where the atom binds. A barrier for hopping is the highest saddle on the lowest route that was found from the adatom's lowest site to a copy of it, less that site's energy. A structure counts as rearranged, and not as a site, if an atom of the slab has left its place, or if the adatom lies over 2 Å below where it would touch the slab from above (by covalent radii).", "energies_eV": {"barrier for hopping, in the easiest direction": {"r²SCAN+rVV10": 0.093, "PBEsol": 0.104, "RPBE": 0.047}, "adsorption energy": {"r²SCAN+rVV10": -2.843, "PBEsol": -2.782, "RPBE": -1.972}}, "agreement_between_methods": ["The barrier for hopping spans 0.057 eV among these 3 methods, or 70% of their mean size.", "The adsorption energy spans 0.871 eV among these 3 methods, or 34% of their mean size.", "They agree on the sign of each energy that more than one of them gives."], "rates_per_second": {"about": "At 25, 100, 250 and 400 °C, for crossing one copy of that saddle from the site that its barrier counts from, by transition-state theory with no tunnelling or recrossing. Every method takes r²SCAN+rVV10's prefactors, which treat the adatom alone, on a held slab, as a quantum harmonic oscillator. The prefactors haven't been checked against measurements, and an error of 0.1 eV in a barrier changes a rate 49-fold at 25 °C and 5.6-fold at 400 °C.", "hopping, in the easiest direction": {"prefactor": "2.1e12, 2.1e12, 2.1e12, 2.1e12 (from vibrations of 2.7, 2.7 and 5.7 THz at the site, and 3.4 and 5.8 THz across the saddle)", "note": "The barrier is under 3 kT from 25 °C in RPBE, and from 100 °C in r²SCAN+rVV10, and from 250 °C in PBEsol. The motion is then no longer by separate hops, and the rate is only a scale.", "r²SCAN+rVV10": "5.7e10, 1.2e11, 2.7e11, 4.2e11", "PBEsol": "3.7e10, 8.3e10, 2.1e11, 3.5e11", "RPBE": "3.4e11, 4.9e11, 7.4e11, 9.4e11", "fastest_over_slowest": "9.2, 5.9, 3.5, 2.7"}}, "routes_in_r²SCAN+rVV10": {"barrier for hopping, in the easiest direction": "Routes of this height span the whole plane. On the corrected potential one of them has 2 moves, of 1.6 and 1.6 Å, and advances by (-1.3, -2.3) Å."}, "sites_and_saddles_in_r²SCAN+rVV10": {"lowest site": {"place": "an fcc hollow (above no atom of the second layer)", "nearest_neighbours_A": "3 Au at 2.53", "height_over_the_clean_slab's_outermost_atom_A": 1.97, "most_displaced_atom_of_the_slab": "Au, by 0.02 Å", "adatom's_Bader_charge_e": 0.29, "adatom's_Hirshfeld_moment_muB": 0.0, "change_in_the_work_function_eV": -0.45, "atoms_around_the_adatom_A": "Cu 0.00 0.00 0.00; Au 0.00 -1.58 -1.98; Au -1.37 0.79 -1.97; Au 1.36 0.79 -1.98; Au 2.70 -1.56 -1.95; Au 0.00 3.12 -1.95; Au -2.70 -1.56 -1.95"}, "saddle of the hop": {"energy_over_the_lowest_site_eV": 0.093, "place": "a bridge", "nearest_neighbours_A": "2 Au at 2.48, 1 Au at 2.80, 1 Au at 2.94", "height_over_the_clean_slab's_outermost_atom_A": 1.96, "most_displaced_atom_of_the_slab": "Au, by 0.31 Å", "adatom's_Bader_charge_e": 0.3, "adatom's_Hirshfeld_moment_muB": 0.0, "change_in_the_work_function_eV": -0.42, "adatom's_rough_share_of_the_motion_along_the_path": 0.89, "atoms_around_the_adatom_A": "Cu 0.00 0.00 0.00; Au -0.72 -1.18 -2.06; Au 0.66 1.21 -2.06; Au 1.97 -1.14 -1.64; Au -2.03 1.17 -1.76; Au 3.35 1.18 -1.96; Au 0.65 -3.49 -1.96; Au -0.71 3.53 -1.96; Au -3.42 -1.15 -1.96"}, "other site 1": {"energy_over_the_lowest_site_eV": 0.029, "place": "an hcp hollow (above an atom of the second layer)", "nearest_neighbours_A": "3 Au at 2.53", "height_over_the_clean_slab's_outermost_atom_A": 1.99, "most_displaced_atom_of_the_slab": "Au, by 0.02 Å", "adatom's_Bader_charge_e": 0.29, "adatom's_Hirshfeld_moment_muB": 0.0, "change_in_the_work_function_eV": -0.45, "atoms_around_the_adatom_A": "Cu 0.00 0.00 0.00; Au 1.36 -0.79 -1.98; Au 0.00 1.57 -1.99; Au -1.37 -0.79 -1.98; Au 2.70 1.56 -1.98; Au -2.70 1.56 -1.98; Au 0.00 -3.12 -1.98"}}, "clean_surface": {"work_function_eV": {"r²SCAN+rVV10": 5.12, "PBEsol": 5.16, "RPBE": 4.87}, "top_layer's_d_band_centre_from_the_Fermi_level_eV": {"r²SCAN+rVV10": {"Au": -4.28}}}, "free_atom": {"moment_muB": {"r²SCAN+rVV10": 1.0, "PBEsol": 1.0, "RPBE": 1.0}}, "run_times": ["r²SCAN+rVV10 relaxation of a bulk metal in the DFT code (2 atoms): 12 s on 8 vCPUs (AMD EPYC).", "r²SCAN+rVV10 relaxation of a clean slab (64 atoms): 328 s on 16 vCPUs (AMD EPYC).", "search for sites and paths on the learned potential PET-MAD-S v1.6.0 (65 atoms): 384 s on 8 vCPUs (Intel Xeon).", "r²SCAN+rVV10 single points that steer the search in the DFT code, 5 runs (65 atoms): 135 to 524 s each on 16 vCPUs (AMD EPYC, Intel Xeon).", "search for sites and paths on the learned potential PET-MAD-S v1.6.0, corrected to the DFT points so far, 3 runs (65 atoms): 86 to 311 s each on 8 vCPUs (AMD EPYC, Intel Xeon).", "r²SCAN+rVV10 points that settle a minimum, and its search for lower states, in the DFT code, 2 runs (65 atoms): 1,342 to 2,124 s each on 16 vCPUs (Intel Xeon).", "r²SCAN+rVV10 points that settle a saddle, and its search for lower states, in the DFT code (65 atoms): 1,473 s on 16 vCPUs (Intel Xeon).", "r²SCAN+rVV10 single point of a clean slab, with the search for lower states, in the DFT code (64 atoms): 327 s on 16 vCPUs (AMD EPYC).", "r²SCAN+rVV10 states of a free atom in the DFT code (1 atoms): 31 s on 8 vCPUs (AMD EPYC).", "r²SCAN+rVV10 single points for the adatom's vibrations in the DFT code, 2 runs (65 atoms): 185 to 191 s each on 16 vCPUs (AMD EPYC).", "PBEsol relaxation of a bulk metal in the DFT code (2 atoms): 8 s on 8 vCPUs (AMD EPYC).", "PBEsol relaxation of a clean slab, 2 runs (64 atoms): 17 to 185 s each on 16 vCPUs (AMD EPYC).", "PBEsol single point of a clean slab, with the search for lower states, in the DFT code (64 atoms): 169 s on 16 vCPUs (AMD EPYC).", "PBEsol states of a free atom in the DFT code (1 atoms): 11 s on 8 vCPUs (AMD EPYC).", "PBEsol points that settle a minimum, and its search for lower states, in the DFT code, 2 runs (65 atoms): 608 to 718 s each on 16 vCPUs (Intel Xeon).", "PBEsol points that settle a saddle, and its search for lower states, in the DFT code (65 atoms): 309 s on 16 vCPUs (AMD EPYC).", "RPBE relaxation of a bulk metal in the DFT code (2 atoms): 8 s on 8 vCPUs (AMD EPYC).", "RPBE relaxation of a clean slab, 2 runs (64 atoms): 18 to 191 s each on 16 vCPUs (AMD EPYC).", "RPBE single point of a clean slab, with the search for lower states, in the DFT code (64 atoms): 178 s on 16 vCPUs (AMD EPYC).", "RPBE states of a free atom in the DFT code (1 atoms): 11 s on 8 vCPUs (AMD EPYC).", "RPBE points that settle a minimum, and its search for lower states, in the DFT code, 2 runs (65 atoms): 267 to 758 s each on 16 vCPUs (AMD EPYC, Intel Xeon).", "RPBE points that settle a saddle, and its search for lower states, in the DFT code (65 atoms): 817 s on 16 vCPUs (Intel Xeon)."]}